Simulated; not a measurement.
{"formula": "Y2HfRh5Ga2", "space_group": "P4/mbm", "property": "relaxed structure and formation energy", "method": {"name": "r²SCAN", "program": "dft", "known_error": "On alloys and other crystals with few anions or none in our tests, it missed measured formation enthalpies by 0.05 eV per atom and volumes by 1.5% on average. Its competing phases and elements may have used any of our builds. Put on one zero, their energies agreed within 0.13 meV per atom in nine of ten, but about one magnetic run in fifty ended in another state."}, "notes": ["A learned potential took the relaxation's first steps, and DFT finished it. No distortion of lower symmetry was looked for, except any that an order of spins or orbitals brings, so the crystal may be unstable against one.", "The values with spin–orbit coupling rest on a further run, with no atom moved. All the others leave it out.", "The hull is built from a list of measured and predicted phases of these elements, in the same method. Most of those were relaxed by a learned potential and then loosely by DFT, which in a few left the potential's cell as it was.", "In our tests the cohesive energies of 22 transition metals missed by 0.4 eV per atom on average, and a compound carries its elements' errors in proportion.", "The states at the Fermi level are averaged over about 0.1 eV.", "A label such as Rh1 counts that element's sites, in the structure's order.", "The formation energy is relative to hcp Y (ferromagnetic in r²SCAN, unlike the real metal; the moments lower that metal by about 40 meV per Y atom), hcp Hf, fcc Rh and α-Ga.", "Our list of phases has no other structure of this formula, so none was compared."], "structure": {"cell": {"a": 9.878, "c": 3.515}, "sites": [["Y", "4g", 0.173, 0.673, 0], ["Hf", "2a", 0, 0, 0], ["Rh", "2c", 0, 0.5, 0.5], ["Rh", "8j", 0.0675, 0.207, 0.5], ["Ga", "4g", 0.3758, 0.8758, 0]], "relaxed_in": "r²SCAN", "before_relaxation": {"source": "a calculated one from the Alexandria database", "space_group": "P4/mbm", "cell": {"a": 9.967, "c": 3.53}, "sites": [["Y", "4g", 0.1727, 0.6727, 0], ["Hf", "2a", 0, 0, 0], ["Rh", "2c", 0, 0.5, 0.5], ["Rh", "8j", 0.0671, 0.2054, 0.5], ["Ga", "4g", 0.3751, 0.8751, 0]]}}, "values": {"formation_energy_eV_per_atom": -0.923, "energy_above_hull_meV_per_atom": 11, "cohesive_energy_eV_per_atom": 5.67, "band_gap_eV": 0.0, "states_at_fermi_level_per_eV_per_atom": 0.34, "unenhanced_sommerfeld_coefficient_mJ_per_K2_per_mol_of_atoms": 0.8, "density_g_per_cm3": 9.78, "volume_Å3_per_atom": 17.15, "magnetic_order": "none", "formation_energy_with_spin_orbit_eV_per_atom": -0.923, "band_gap_with_spin_orbit_eV": 0.0, "states_at_fermi_level_with_spin_orbit_per_eV_per_atom": 0.34, "dimensions_of_bonding": 3, "is_polar": false, "nearest_neighbours_Å": {"Rh–Ga": 2.47, "Hf–Rh": 2.78, "Y–Ga": 2.83}, "neighbours": {"Y": "3 Ga (1 at 2.83 and 2 at 2.97 Å), 10 Rh (2 at 2.99, 4 at 3.13 and 4 at 3.18 Å), 2 Y at 3.52 Å and 2 Hf at 3.65 Å", "Hf": "8 Rh at 2.78 Å, 2 Hf at 3.52 Å and 4 Y at 3.65 Å", "Rh1": "4 Ga at 2.47 Å, 4 Rh at 2.97 Å and 4 Y at 2.99 Å", "Rh2": "2 Ga at 2.49 Å (90° apart), 2 Hf at 2.78 Å, 4 Rh (1 at 2.97, 2 at 3.04 and 1 at 3.15 Å) and 4 Y (2 at 3.13 and 2 at 3.18 Å)", "Ga": "6 Rh (2 at 2.47 and 4 at 2.49 Å) and 3 Y (1 at 2.83 and 2 at 2.97 Å)"}, "shortest_distances_of_other_pairs_Å": {"Ga–Ga": 3.47, "Hf–Ga": 3.91}, "lowest_mixture_of_other_formulas": [{"formula": "Y2Rh3Ga", "space_group": "R-3m", "share_of_atoms": 0.6, "formation_energy_eV_per_atom": -0.904, "structure_is_from": "OQMD"}, {"formula": "Rh2HfGa", "space_group": "I4/mmm", "share_of_atoms": 0.4, "formation_energy_eV_per_atom": -0.979, "structure_is_from": "OQMD"}], "energy_above_that_mixture_meV_per_atom": 11}, "notes_on_the_results": {"notes": ["The relaxed crystal is itself among the listed phases, one from Alexandria.", "No lower state came from starting with parallel spins."]}, "run_times": {"relaxation_and_ground_state": ["The learned potential PET-MAD, first guess at the structure, which DFT may not use (20 atoms): 15 s on 4 vCPUs (Intel Xeon).", "r²SCAN single point, 4 runs (20 atoms): from 19 s (90 k-points, light settings) to 45 s (90 k-points, spin-polarised, light settings) on 4 vCPUs (Intel Xeon), summing to 2.4 min.", "r²SCAN single point (20 atoms, 252 k-points): 7 s on 16 vCPUs (AMD EPYC).", "r²SCAN relaxation, 2 runs (20 atoms): 15 s (252 k-points, 4 steps) and 18 s (108 k-points, 5 steps) on 16 vCPUs (Intel Xeon).", "r²SCAN single point with band energies (20 atoms, 126 k-points, bands at 96 k-points): 44 s on 16 vCPUs (Intel Xeon).", "r²SCAN single point with density of states (20 atoms, 72 k-points, 576-point k-mesh for the density of states): 9 s on 16 vCPUs (AMD EPYC).", "r²SCAN+SOC single point with density of states (20 atoms, 72 k-points, 576-point k-mesh for the density of states): 73 s on 16 vCPUs (Intel Xeon).", "Together these used 55 vCPU-minutes."]}}